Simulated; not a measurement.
{"title": "On LaF₃(0001), one La atom takes 1 hfac in exchange for the surface's halide", "sort": "ligand exchange", "process": "A model of a step in thermal atomic layer etching. Materials and reagents are varied systematically, so this pair needn't be a known or workable etch.", "surface": "LaF₃(0001). The reacting atom is one of the top La atoms, chosen for its low coordination. It starts with 9 F as neighbours, of which no F is terminal.", "notation": "Each energy is that of its equation's right side less the left, so it's negative where energy is released. What isn't in square brackets is a gas. hfac is hexafluoroacetylacetonate.", "series": [{"series": "On fluorides and fluorinated surfaces, a metal atom takes 1 hfac in exchange for the surface's halide", "what_changes": "the surface", "here": "LaF₃(0001)"}, {"series": "On LaF₃(0001), one La atom takes 1 of an anionic ligand in exchange for the surface's halide", "what_changes": "the ligand", "here": "hfac"}, {"series": "On LaF₃(0001), one La atom takes one hfac after another", "what_changes": "their number", "here": 1}], "method": {"slab": "The slab was cut from the crystal, at r²SCAN+rVV10's lattice, as a stoichiometric and nonpolar one whose ending the learned potential PET-MAD chose. Both its sides were relaxed in r²SCAN+rVV10 before its lowest atoms were held. For this record DFT relaxed all but the 24 held atoms of the slab's 108 (La₂₇F₈₁), in a periodic cell of 12.39 by 12.39 Å at 60° (1.33 nm²) that is 30 Å high.", "dft": "Plane-wave PAW DFT in our DFT code, with a cutoff of 570 eV (around which the plane waves fade out), the Γ point alone, Gaussian smearing of 0.02 eV and a dipole correction. Each gas is one molecule in a box, at the same cutoff. Structures were converged on r²SCAN+rVV10's own forces, to 0.03 eV/Å unless a doubt says otherwise, by our optimiser, in which a learned potential only chooses the next point. Each energy is then a single point with a search for lower electronic states, magnetic ones included. The values in HSE06-D3(BJ), rev-vdW-DF2, RPBE and ωB97M-V are such single points on r²SCAN+rVV10's structures, and not those methods' own minima or saddles. RPBE has no dispersion term, so can put a state that dispersion binds, as it does a large adsorbed molecule, far too high.", "search": "Each changed surface was searched with the potential PET-MAD-S 1.6, learned from r²SCAN without spin, with D3(BJ) added, in 144 to 480 relaxations from random starts, short hot dynamics, ligands placed anew and hops of anions. Only forms in which every ligand is whole and bonded to the reacting atom, and no other metal atom has moved by over 1.6 Å, were counted. Those counts include a deeper search, from new starts and with more moves of anions, for the surface without its La atom and 3 F. The vacancy was also searched without the limit on moves, which gained 0.1 eV at most. Molecules' shapes and spins were searched with the learned potential OrbMol-v2. DFT relaxed the lowest one or few of each, and its own lowest is given. A lower form may exist.", "crystal": "The bulk crystal is LaF₃ in the space group P-3c1, relaxed in r²SCAN+rVV10, with a 4×4×3 mesh of k-points."}, "known_errors": ["This sort missed our check against the temperatures at which chlorosilanes and TiCl₄ begin to etch fluoride powders, which tests only an order. Over 17 cases, the energy of an atom's whole removal from one flat face in r²SCAN+rVV10 put 28 of 38 like pairs (74%) in the measured order, where the mark was 75% and chance gives 50%. Those cases rest on seven slabs, and no other ligand or sort of surface was tested.", "A search with twice the effort and another seed led DFT to a form of one of the changed surfaces over 0.1 eV lower in 11 of 46 repeated cases (by up to 1.33 eV). Those repeats were made without any deeper search. On halides, slabs with 1.5 to 2.1 times the atoms changed 12 cases' energies by 0.076 eV on average (2.1% of their mean size), and by at most 0.22. VASP, on the same structures and where it found the same total moments, changed 26 cases' energies by 0.035 eV on average (1.3% of their mean size), and by at most 0.18. A finer k-mesh changed 24 cases' energies by 0.007 eV on average (0.2% of their mean size), and by at most 0.08.", "With two or more ligands on the atom, one search alone can miss a far lower form. ", "Molecules and crystals passed our check of the changes between like cases, against measured or tabulated enthalpies, which include the vibrations that these energies lack. r²SCAN+rVV10's mean errors, with their shares of the enthalpies' mean size, were 0.17 eV (5%) for 19 sublimations of halides, 0.10 eV (9%) for 13 gaseous dimers and adducts, 0.31 eV (33%) for 9 gas reactions that each exchange two to four F for Cl (half of it from InF₃ alone) and 0.33 eV (35%) for 4 reactions that form gaseous acetylacetonates. In the first two groups its values mostly lie above the enthalpies. On r²SCAN+rVV10's structures the four shares were 4, 8, 50 and 52% in HSE06-D3(BJ); 11, 10, 39 and 46% in rev-vdW-DF2; 43, 42, 41 and 53% in RPBE; 4, 5, 35 and 24% in ωB97M-V.", "Energies are electronic ones, extrapolated to no smearing, with no zero-point, thermal or entropy terms and no spin–orbit coupling. They hold for this slab and coverage, and the slab's size wasn't varied for this case.", "These are differences between minima. No barrier was calculated, nor any decomposition of the ligands, and each gas is the one written molecule, though some would condense or form larger ones."], "values": [{"quantity": "energy to take up the last ligand from its acid", "definition": "[the starting surface] + Hhfac → [the surface with 1 hfac on its La atom and 1 F fewer] + HF", "eV": {"r²SCAN+rVV10": -0.35, "HSE06-D3(BJ)": -0.38, "rev-vdW-DF2": -0.19, "RPBE": 0.6, "ωB97M-V": -0.43}, "agreement": "The 4 methods with dispersion agree on the sign, and span 0.24 eV, or 69% of r²SCAN+rVV10's value. RPBE, without dispersion, has the opposite sign to r²SCAN+rVV10."}, {"quantity": "energy for the atom to leave with its ligands", "definition": "[the surface with 1 hfac on its La atom and 1 F fewer] → [the surface without its La atom and 3 F] + LaF₂(hfac)", "eV": {"r²SCAN+rVV10": 6.14, "HSE06-D3(BJ)": 5.68, "rev-vdW-DF2": 5.07, "RPBE": 2.11, "ωB97M-V": 6.32}, "agreement": "The 4 methods with dispersion agree on the sign, and span 1.25 eV, or 20% of r²SCAN+rVV10's value. RPBE, without dispersion, has the same sign as r²SCAN+rVV10."}, {"quantity": "energy for the atom to leave as its plain halide", "definition": "[the starting surface] → [the surface without its La atom and 3 F] + LaF₃", "eV": {"r²SCAN+rVV10": 6.3, "HSE06-D3(BJ)": 5.88, "rev-vdW-DF2": 5.32, "RPBE": 3.04, "ωB97M-V": 6.5}, "agreement": "The 4 methods with dispersion agree on the sign, and span 1.18 eV, or 19% of r²SCAN+rVV10's value. RPBE, without dispersion, has the same sign as r²SCAN+rVV10."}, {"quantity": "energy of the whole removal from this site", "definition": "[the starting surface] + Hhfac → [the surface without its La atom and 3 F] + LaF₂(hfac) + HF", "eV": {"r²SCAN+rVV10": 5.79, "HSE06-D3(BJ)": 5.3, "rev-vdW-DF2": 4.88, "RPBE": 2.72, "ωB97M-V": 5.89}, "agreement": "The 4 methods with dispersion agree on the sign, and span 1.01 eV, or 17% of r²SCAN+rVV10's value. RPBE, without dispersion, has the same sign as r²SCAN+rVV10."}, {"quantity": "energy of the whole removal from the bulk crystal", "definition": "[one La atom's share of the bulk crystal] + Hhfac → LaF₂(hfac) + HF", "eV": {"r²SCAN+rVV10": 4.06, "HSE06-D3(BJ)": 3.83, "rev-vdW-DF2": 3.49, "RPBE": 2.05, "ωB97M-V": 4.12}, "agreement": "The 4 methods with dispersion agree on the sign, and span 0.63 eV, or 16% of r²SCAN+rVV10's value. RPBE, without dispersion, has the same sign as r²SCAN+rVV10."}], "states": {"about": "All of these are r²SCAN+rVV10's, unless a key names another method. An atom's number is its place in the cell, and a bonded neighbour is any atom within about 1.3 times the sum of the covalent radii. A slab's gap and edges are those of the whole thin slab at its k-points, surface states and underside included, so they aren't the material's own. Where a molecule has no bound empty level, its LUMO is a state of its box. The dipole is the whole cell's, and is positive where its positive end is on top. Numbers differ from state to state. Positions are those of the reacting atom, its ligands and their bonded neighbours, or of the atoms around a vacancy, with the vacuum along +z.", "each": [{"state": "the starting surface", "formula": "La₂₇F₈₁", "bonded_neighbours_Å": {"La27": "9 F at 2.37 to 2.97"}, "bonds_that_tie_it_to_the_surface_Å": {"La27": [2.37, 2.41, 2.42, 2.43, 2.48, 2.49, 2.51, 2.59, 2.97]}, "bader_charges_e": {"La27": 2.39}, "gap_eV": {"r²SCAN+rVV10": 6.93, "HSE06-D3(BJ)": 9.03}, "band_edges_from_the_vacuum_eV": {"r²SCAN+rVV10": {"highest_filled": -8.97, "lowest_empty": -2.04}, "HSE06-D3(BJ)": {"highest_filled": -10.04, "lowest_empty": -1.01}}, "dipole_e_Å": 0.01, "positions_Å": "La27 4.07 2.27 14.47; F65 6.55 1.16 13.26; F75 4.26 2.13 12.07; F83 3.93 4.47 13.26; F84 1.91 1.52 13.26; F85 4.13 0.00 13.67; F86 2.06 3.58 15.10; F87 6.19 3.58 14.66; F98 5.65 0.96 15.67; F99 2.54 0.83 15.67"}, {"state": "the surface with 1 hfac on its La atom and 1 F fewer", "formula": "La₂₇C₅HO₂F₈₆", "other_starts_relaxed_by_dft_lie_higher_by_eV": [0.03, 0.03, 0.24], "bonded_neighbours_Å": {"La27": "8 F at 2.41 to 2.90, O120 2.47, O108 2.67"}, "bonds_that_tie_it_to_the_surface_Å": {"La27": [2.41, 2.43, 2.45, 2.48, 2.51, 2.51, 2.64, 2.9]}, "ligands'_bonds_to_metal_atoms_Å": ["hfac: O108–La14 2.66, O108–La27 2.67, F112–La14 2.75, O120–La27 2.47"], "rise_from_its_starting_place_Å": 0.05, "bader_charges_e": {"La27": 2.39, "O108": -1.25, "O120": -1.19, "sum over the ligands": -0.8}, "gap_eV": {"r²SCAN+rVV10": 3.48, "HSE06-D3(BJ)": 4.34}, "band_edges_from_the_vacuum_eV": {"r²SCAN+rVV10": {"highest_filled": -7.27, "lowest_empty": -3.79}, "HSE06-D3(BJ)": {"highest_filled": -7.75, "lowest_empty": -3.41}}, "dipole_e_Å": -0.03, "positions_Å": "La14 2.17 -1.24 14.45; La27 4.15 2.32 14.53; F65 6.51 1.21 13.26; F75 4.23 2.10 12.06; F83 4.00 4.49 13.28; F84 1.93 1.43 13.41; F85 4.09 0.02 13.80; F86 2.05 3.59 15.05; F87 6.23 3.61 14.65; F98 5.75 0.91 15.68; O108 2.55 0.85 16.06; C109 2.36 0.85 17.32; C110 1.32 -0.17 17.80; F111 1.38 -0.46 19.09; F112 1.48 -1.34 17.11; F113 0.08 0.28 17.52; C114 2.91 1.67 18.29; C115 3.85 2.69 18.00; C116 4.29 3.58 19.18; F117 4.28 2.93 20.35; F118 3.45 4.63 19.28; F119 5.52 4.06 18.98; O120 4.33 2.98 16.90; H121 2.61 1.52 19.31"}, {"state": "Hhfac", "formula": "C₅H₂O₂F₆", "bonded_neighbours_Å": {"H1": "O14 1.01"}, "bader_charges_e": {"H1": 0.65, "O14": -1.16}}, {"state": "HF", "formula": "HF", "bonded_neighbours_Å": {"H1": "F2 0.92"}, "bader_charges_e": {"H1": 0.72, "F2": -0.72}}, {"state": "the surface without its La atom and 3 F", "formula": "La₂₆F₇₈", "other_starts_relaxed_by_dft_lie_higher_by_eV": [0.05, 0.15], "bonded_neighbours_Å": {"F82": "La15 2.37, La26 2.47, La14 2.67", "F73": "La25 2.37, La26 2.58, La24 2.66", "F81": "La5 2.45, La24 2.46, La22 2.61", "F94": "La7 2.43, La19 2.55, La25 2.61", "F84": "La19 2.33, La22 2.37", "F83": "La7 2.31, La14 2.42", "F95": "La14 2.32, La15 2.37", "La15": "8 F at 2.37 to 2.96"}, "gap_eV": {"r²SCAN+rVV10": 6.39, "HSE06-D3(BJ)": 8.53}, "dipole_e_Å": 0.2, "positions_Å": "La15 0.14 2.26 14.46; F73 4.30 2.24 11.92; F81 4.04 4.77 13.41; F82 2.01 1.29 13.35; F83 4.10 -0.75 15.29; F84 -5.83 3.83 15.07; F94 6.53 1.07 13.49; F95 1.17 0.60 15.81"}, {"state": "LaF₂(hfac)", "formula": "LaC₅HO₂F₈", "bonded_neighbours_Å": {"La1": "F3 2.10, F2 2.10, O4 2.43, O16 2.43"}, "bader_charges_e": {"La1": 2.28, "F2": -0.74, "F3": -0.74, "O4": -1.24, "O16": -1.24}, "homo_lumo_gap_eV": {"r²SCAN+rVV10": 3.39, "HSE06-D3(BJ)": 4.23}, "positions_Å": "La1 12.08 7.01 8.75; F2 13.46 6.68 7.20; F3 12.53 6.18 10.62; O4 11.12 9.24 8.82; C5 9.99 9.74 8.58; C6 9.94 11.27 8.79; F7 10.25 11.56 10.06; F8 10.84 11.86 8.00; F9 8.74 11.79 8.53; C10 8.83 9.08 8.17; C11 8.80 7.70 7.96; C12 7.48 7.06 7.51; F13 7.65 6.43 6.35; F14 6.49 7.95 7.35; F15 7.08 6.16 8.42; O16 9.74 6.88 8.10; H17 7.94 9.66 8.01"}, {"state": "LaF₃", "formula": "LaF₃", "bonded_neighbours_Å": {"La1": "F2 2.10, F3 2.10, F4 2.10"}, "bader_charges_e": {"La1": 2.24, "F4": -0.75}}]}, "run_times": ["r²SCAN+rVV10 relaxation in our DFT code, with the learned potential PET-MAD choosing the steps, 11 runs (104 to 121 atoms): 36 to 249 s each on 16 vCPUs (AMD EPYC, Intel Xeon).", "r²SCAN+rVV10 single point in our DFT code, with a search for lower electronic states, 11 runs (104 to 121 atoms): 54 to 158 s each on 16 vCPUs (AMD EPYC, Intel Xeon).", "search for low forms with the learned potential PET-MAD and D3(BJ), 5 runs (104 to 121 atoms): 1,548 to 3,701 s each on 16 vCPUs (AMD EPYC, Intel Xeon).", "search for low forms with the learned potential PET-MAD and D3(BJ) (108 atoms): 1,878 s on 32 vCPUs (AMD EPYC).", "rev-vdW-DF2 single point in our DFT code, with a search for lower electronic states, 4 runs (104 to 121 atoms): 42 to 263 s each on 16 vCPUs (AMD EPYC, Intel Xeon).", "RPBE single point in our DFT code, with a search for lower electronic states, 4 runs (104 to 121 atoms): 34 to 75 s each on 16 vCPUs (AMD EPYC).", "HSE06-D3(BJ) single point in our DFT code, with a search for lower electronic states, 2 runs (104 to 108 atoms): 15 to 16 s each on one H100.", "ωB97M-V single point in our DFT code, with a search for lower electronic states, 4 runs (104 to 121 atoms): 33 to 52 s each on one H200.", "HSE06-D3(BJ) single point in our DFT code, with a search for lower electronic states, 2 runs (104 to 121 atoms): 16 to 20 s each on one H200.", "search for a molecule's low forms with the learned potential OrbMol-v2, 4 runs (2 to 17 atoms): 16 to 120 s each on 8 vCPUs (AMD EPYC).", "r²SCAN+rVV10 relaxation of a molecule in our DFT code, with the learned potential OrbMol-v2 choosing the steps, 4 runs (2 to 17 atoms): 12 to 74 s each on 16 vCPUs (AMD EPYC).", "r²SCAN+rVV10 single point of a molecule in our DFT code, with a search for lower electronic states, 2 runs (15 to 17 atoms): 29 to 85 s each on 16 vCPUs (AMD EPYC).", "rev-vdW-DF2 single point of a molecule in our DFT code, with a search for lower electronic states, 2 runs (15 to 17 atoms): 20 to 56 s each on 16 vCPUs (AMD EPYC).", "RPBE single point of a molecule in our DFT code, with a search for lower electronic states, 2 runs (15 to 17 atoms): 13 to 37 s each on 16 vCPUs (AMD EPYC).", "HSE06-D3(BJ) single point of a molecule in our DFT code, with a search for lower electronic states, 2 runs (15 to 17 atoms): 19 to 23 s each on one H200.", "ωB97M-V single point of a molecule in our DFT code, with a search for lower electronic states, 2 runs (15 to 17 atoms): 22 to 35 s each on one H200.", "r²SCAN+rVV10 single point of a molecule in our DFT code, with a search for lower electronic states, 2 runs (2 to 4 atoms): 30 to 32 s each on 8 vCPUs (AMD EPYC).", "rev-vdW-DF2 single point of a molecule in our DFT code, with a search for lower electronic states, 2 runs (2 to 4 atoms): 18 to 22 s each on 8 vCPUs (AMD EPYC).", "RPBE single point of a molecule in our DFT code, with a search for lower electronic states, 2 runs (2 to 4 atoms): 9 to 13 s each on 8 vCPUs (AMD EPYC).", "HSE06-D3(BJ) single point of a molecule in our DFT code, with a search for lower electronic states, 2 runs (2 to 4 atoms): 19 to 27 s each on 8 vCPUs (AMD EPYC).", "ωB97M-V single point of a molecule in our DFT code, with a search for lower electronic states, 2 runs (2 to 4 atoms): 66 to 84 s each on 8 vCPUs (AMD EPYC).", "r²SCAN+rVV10 single point of the bulk crystal in our DFT code, with a search for lower electronic states (24 atoms): 11 s on 16 vCPUs (AMD EPYC).", "rev-vdW-DF2 single point of the bulk crystal in our DFT code, with a search for lower electronic states (24 atoms): 9 s on 16 vCPUs (AMD EPYC).", "RPBE single point of the bulk crystal in our DFT code, with a search for lower electronic states (24 atoms): 9 s on 16 vCPUs (AMD EPYC).", "HSE06-D3(BJ) single point of the bulk crystal in our DFT code, with a search for lower electronic states (24 atoms): 364 s on 16 vCPUs (AMD EPYC).", "ωB97M-V single point of the bulk crystal in our DFT code, with a search for lower electronic states (24 atoms): 36 s on one H200."]}